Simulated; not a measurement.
{"formula": "Ti3NiPd3As4", "space_group": "Pm", "property": "orbital make-up of the electronic states", "method": {"name": "r²SCAN, with Löwdin's projections of the states", "program": "our DFT code", "known_error": "In our tests on 61 crystals, our DFT code and VASP agreed within 0.05 eV on a centre and 1 point on a share nine times in ten, but another choice of orbitals often changes a share by 10 to 60% of itself, and typically moves a centre by 0.1 eV, or by 0.3 for an early metal's d and 0.7 for a metal's p."}, "notes": ["Our DFT code projects the states on free atoms' orbitals, made orthogonal by Löwdin's method, and our own script averages over energy, so counts and shares are approximate.", "A shell's centre is the mean energy of the middle 80% of its filled states, over all its element's atoms, and its marks are the means around their 10% and 90% points. Its count includes its share of the bonds, so a formally empty shell has one too.", "Energies are from the Fermi level, and states are counted down to −12 eV, or −17 for Ti 3d, As 4s and As 4p. A shell may have gaps between its marks, so its centre is a mean and needn't be a level. Weight in a distant band can pull a mark far out, and the centre too.", "Densities of states are of both spins, and are converged to about 5%, except beside narrow peaks and in dips. Those at the Fermi level are averaged over about 0.1 eV, so beside a steep edge they take in its tail.", "The rest of the states lies in shells that aren't named, such as most elements' outer s, or in no orbital, as between the atoms. Most metals' empty p shells aren't projected on, so their neighbours' counts and shares take in part of that weight."], "structure": {"cell": {"a": 6.334, "b": 3.772, "c": 7.454, "beta": 90.48}, "sites": [["Ti", "1a", 0, 0, 0], ["Ti", "1a", 0.4984, 0, 0.1237], ["Ti", "1b", 0.5816, 0.5, 0.5024], ["Ni", "1b", 0.673, 0.5, 0.872], ["Pd", "1a", 0.4122, 0, 0.7547], ["Pd", "1a", 0.8895, 0, 0.3861], ["Pd", "1b", 0.1851, 0.5, 0.2545], ["As", "1a", 0.3052, 0, 0.4387], ["As", "1a", 0.8103, 0, 0.707], ["As", "1b", 0.2756, 0.5, 0.9328], ["As", "1b", 0.777, 0.5, 0.1757]], "relaxed_in": "r²SCAN", "starting_structure": "a calculated one from the Open Quantum Materials Database"}, "values": {"filled_shells": {"Ti 3d": {"electrons_per_atom": 2.9, "centre_eV": -2.28, "lower_mark_eV": -6.2, "upper_mark_eV": -0.6}, "Ni 3d": {"electrons_per_atom": 8.9, "centre_eV": -2.15, "lower_mark_eV": -4.0, "upper_mark_eV": -0.9}, "Pd 4d": {"electrons_per_atom": 9.1, "centre_eV": -3.86, "lower_mark_eV": -5.8, "upper_mark_eV": -1.8}, "As 4s": {"electrons_per_atom": 1.6, "centre_eV": -12.16, "lower_mark_eV": -13.0, "upper_mark_eV": -7.5}, "As 4p": {"electrons_per_atom": 3.8, "centre_eV": -4.27, "lower_mark_eV": -6.5, "upper_mark_eV": -1.2}}, "states_at_the_fermi_level_per_eV_per_atom": 0.18, "mean_states_per_eV_per_atom_in_ranges_from_the_fermi_level": {"−1.5 to 0 eV": 0.61, "−0.3 to 0 eV": 0.17, "0 to 0.3 eV": 0.49, "0 to 1.5 eV": 0.84}, "shares_at_the_fermi_level_percent": {"Ti 3d": 59, "As 4p": 15, "Pd 4d": 12, "Ni 3d": 9, "As 4s": 1, "the rest": 4}, "states_at_the_fermi_level_per_eV_per_atom_of_its_element": {"Ti 3d": 0.38, "Ni 3d": 0.19, "Pd 4d": 0.08, "As 4s": 0.004, "As 4p": 0.073}}, "ground_state": {"method": "r²SCAN", "program": "our DFT code", "energy_above_hull_meV_per_atom": 11, "magnetic_order": "none"}, "notes_on_the_results": {"notes": ["Within 1.5 eV of the Fermi level the density of states, per eV and atom and averaged over about 0.1 eV, is highest (1.11) at +0.55 eV. Within 1.5 eV of the Fermi level it is lowest (0.15) at −0.10 eV."]}, "run_times": {"this_property": ["Our DFT code, r²SCAN single point with density of states (11 atoms, 300 k-points, 1,683-point k-mesh for the density of states): 87 s on 16 vCPUs (AMD EPYC)."]}}